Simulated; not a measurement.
{"formula": "Gd2Si2O7", "space_group": "C2/m", "property": "infrared spectrum", "method": {"name": "r²SCAN, from the harmonic vibrations at Γ and the Born charges, with those charges from Berry phases, and with the electronic permittivity in HSE06", "program": "dft", "known_error": "In our tests of r²SCAN on 200 measured infrared and Raman lines of 41 crystals, half of the frequencies were within 1.6% and nine in ten within 7%, soft ones worst, but no intensity was compared with a measurement; none of those tests was on a magnet."}, "notes": ["In our tests HSE06's electronic permittivity was 5% below the measured one in MnO, and 7 to 25% below PBEsol+U's in four oxides.", "By symmetry, the optical modes are 8Ag + 7Bg, seen in Raman spectra alone; and 6Au + 9Bu, seen in infrared spectra alone.", "Only a few kinds of bond are examined in naming a mode's motion, so it may also stretch others.", "The lines are at their harmonic, transverse frequencies. Stability away from Γ wasn't calculated. Intensities are areas, averaged over directions and for a mole of the formula as it's written. A relative one has the largest as 100, and is null where symmetry forbids the line. Brackets give the direction of the field that is absorbed. Only the main shares of the kinetic energy are given.", "The remaining notes are on the crystal's structure and ground state.", "The gap in r²SCAN is typically 20 to 30% too narrow, by our tests.", "r²SCAN can choose the wrong magnetic order, or give one to a crystal that really has none."], "caution": "Some of these results are doubtful; see the notes after them.", "values": {"infrared_active_lines": 15, "strongest_line_cm-1": 902, "its_intensity_km_per_mol": 2212, "total_intensity_km_per_mol": 9472, "highest_polar_longitudinal_frequency_cm-1": 1129, "lines": [{"frequency_cm-1": 75, "symmetry": "Bg", "relative_intensity": null, "raman_active": true, "kinetic_energy": "Gd 94%"}, {"frequency_cm-1": 134, "symmetry": "Au (∥ b)", "relative_intensity": 3, "raman_active": false, "kinetic_energy": "O 81%", "motion": "bends Si₂O₇ groups"}, {"frequency_cm-1": 140, "symmetry": "Ag", "relative_intensity": null, "raman_active": true, "kinetic_energy": "Gd 82%"}, {"frequency_cm-1": 154, "symmetry": "Bu (⊥ b)", "relative_intensity": 3, "raman_active": false, "kinetic_energy": "O 90%", "motion": "bends Si₂O₇ groups"}, {"frequency_cm-1": 162, "symmetry": "Bg", "relative_intensity": null, "raman_active": true, "kinetic_energy": "Gd 87%"}, {"frequency_cm-1": 195, "symmetry": "Bg", "relative_intensity": null, "raman_active": true, "kinetic_energy": "O 86%", "motion": "turns Si₂O₇ groups"}, {"frequency_cm-1": 195, "symmetry": "Bu (⊥ b)", "relative_intensity": 21, "raman_active": false, "kinetic_energy": "O 48%, Gd 34%, Si 19%", "motion": "shifts Si₂O₇ groups"}, {"frequency_cm-1": 207, "symmetry": "Au (∥ b)", "relative_intensity": 3, "raman_active": false, "kinetic_energy": "O 96%", "motion": "bends Si₂O₇ groups"}, {"frequency_cm-1": 234, "symmetry": "Bu (⊥ b)", "relative_intensity": 23, "raman_active": false, "kinetic_energy": "O 58%, Gd 26%, Si 16%"}, {"frequency_cm-1": 254, "symmetry": "Ag", "relative_intensity": null, "raman_active": true, "kinetic_energy": "O 75%, Gd 15%", "motion": "turns Si₂O₇ groups"}, {"frequency_cm-1": 283, "symmetry": "Au (∥ b)", "relative_intensity": 28, "raman_active": false, "kinetic_energy": "O 71%, Gd 19%", "motion": "stretches Gd–O"}, {"frequency_cm-1": 319, "symmetry": "Bg", "relative_intensity": null, "raman_active": true, "kinetic_energy": "O 77%", "motion": "turns Si₂O₇ groups"}, {"frequency_cm-1": 352, "symmetry": "Ag", "relative_intensity": null, "raman_active": true, "kinetic_energy": "O 90%", "motion": "bends Si₂O₇ groups"}, {"frequency_cm-1": 374, "symmetry": "Bu (⊥ b)", "relative_intensity": 3, "raman_active": false, "kinetic_energy": "O 91%", "motion": "bends Si₂O₇ groups"}, {"frequency_cm-1": 389, "symmetry": "Bg", "relative_intensity": null, "raman_active": true, "kinetic_energy": "O 98%", "motion": "bends Si₂O₇ groups"}, {"frequency_cm-1": 403, "symmetry": "Ag", "relative_intensity": null, "raman_active": true, "kinetic_energy": "O 86%", "motion": "bends Si₂O₇ groups"}, {"frequency_cm-1": 461, "symmetry": "Bu (⊥ b)", "relative_intensity": 25, "raman_active": false, "kinetic_energy": "O 63%, Si 35%", "motion": "bends Si₂O₇ groups"}, {"frequency_cm-1": 471, "symmetry": "Ag", "relative_intensity": null, "raman_active": true, "kinetic_energy": "O 59%, Si 40%", "motion": "bends Si₂O₇ groups"}, {"frequency_cm-1": 482, "symmetry": "Bu (⊥ b)", "relative_intensity": 42, "raman_active": false, "kinetic_energy": "O 72%, Si 28%", "motion": "bends Si₂O₇ groups"}, {"frequency_cm-1": 488, "symmetry": "Au (∥ b)", "relative_intensity": 9, "raman_active": false, "kinetic_energy": "O 79%, Si 20%", "motion": "bends Si₂O₇ groups"}, {"frequency_cm-1": 507, "symmetry": "Bg", "relative_intensity": null, "raman_active": true, "kinetic_energy": "O 72%, Si 25%", "motion": "bends Si₂O₇ groups"}, {"frequency_cm-1": 544, "symmetry": "Au (∥ b)", "relative_intensity": 8, "raman_active": false, "kinetic_energy": "O 91%", "motion": "bends Si₂O₇ groups"}, {"frequency_cm-1": 651, "symmetry": "Ag", "relative_intensity": null, "raman_active": true, "kinetic_energy": "Si 60%, O 39%", "motion": "stretches Si–O symmetrically"}, {"frequency_cm-1": 840, "symmetry": "Bu (⊥ b)", "relative_intensity": 30, "raman_active": false, "kinetic_energy": "O 87%", "motion": "stretches Si–O"}, {"frequency_cm-1": 880, "symmetry": "Au (∥ b)", "relative_intensity": 88, "raman_active": false, "kinetic_energy": "O 58%, Si 42%", "motion": "stretches Si–O antisymmetrically"}, {"frequency_cm-1": 902, "symmetry": "Bu (⊥ b)", "relative_intensity": 100, "raman_active": false, "kinetic_energy": "O 59%, Si 41%", "motion": "stretches Si–O antisymmetrically"}, {"frequency_cm-1": 905, "symmetry": "Bg", "relative_intensity": null, "raman_active": true, "kinetic_energy": "O 57%, Si 43%", "motion": "stretches Si–O antisymmetrically"}, {"frequency_cm-1": 906, "symmetry": "Ag", "relative_intensity": null, "raman_active": true, "kinetic_energy": "O 68%, Si 32%", "motion": "stretches Si–O"}, {"frequency_cm-1": 939, "symmetry": "Ag", "relative_intensity": null, "raman_active": true, "kinetic_energy": "O 71%, Si 29%", "motion": "stretches Si–O"}, {"frequency_cm-1": 1064, "symmetry": "Bu (⊥ b)", "relative_intensity": 41, "raman_active": false, "kinetic_energy": "O 87%", "motion": "stretches Si–O antisymmetrically"}]}, "structure": {"cell": {"a": 6.979, "b": 9.116, "c": 4.748, "beta": 101.49}, "sites": [["Gd", "4g", 0, 0.3054, 0], ["Si", "4i", 0.2164, 0, 0.4146], ["O", "2c", 0, 0, 0.5], ["O", "4i", 0.3763, 0, 0.7136], ["O", "8j", 0.2358, 0.1469, 0.2257]], "relaxed_in": "r²SCAN", "starting_structure": "a calculated one from the Alexandria database"}, "ground_state": {"method": "r²SCAN", "program": "dft", "energy_above_hull_meV_per_atom": 9, "magnetic_order": "antiferromagnetic"}, "notes_on_the_results": {"notes": ["The second strongest line, at 880 cm⁻¹, is 88% as strong as the strongest, so a small error could make them change places.", "The Born charges, as means over directions and each element's atoms, are 3.84 for Gd, 3.52 for Si and −2.10 for O. A line's dipole needn't follow from the mean Born charges, since their principal values run from −3.49 to −1.23 for O.", "The remaining notes are on the crystal's structure and ground state.", "The crystal lies 9 meV per atom above another structure of this formula, a measured one (COD 8103805) in space group P-1."]}, "run_times": {"this_property": ["r²SCAN finite-difference Γ-point phonons with their ground state (11 atoms, 75 k-points, spin-polarised): 3.1 min on 16 vCPUs (AMD EPYC).", "r²SCAN single point with Berry-phase polarisation, 20 runs (11 atoms, 80 k-points, spin-polarised): 17 to 28 s each on 4 vCPUs (AMD EPYC), summing to 8.2 min.", "HSE06 single point (11 atoms, 24 k-points, spin-polarised): 21 s on 16 vCPUs (AMD EPYC).", "HSE06 DFPT permittivity and Born charges with their ground state (11 atoms, 24 k-points, further k-points of its own for the field's response, spin-polarised): 5.1 min on 16 vCPUs (AMD EPYC).", "Together these used 2.8 vCPU-hours."]}}